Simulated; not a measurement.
{"formula": "Rh2PtSn4", "space_group": "C2/m", "property": "Mössbauer parameters", "of": {"nucleus": "119Sn"}, "method": {"name": "r²SCAN", "program": "dft", "known_error": "In our tests its isomer shifts missed 27 measured ones by 0.12 mm/s on average, and its splittings were typically a quarter off, and too large for tin(II)."}, "notes": ["The parameters are for atoms at rest. Velocities are for the γ ray of 23.87 keV. The splitting has the sign of eQVzz, for the excited level's tabulated quadrupole moment Q of −132 mb (Stone, IAEA, INDC(NDS)-0833, 2021). A site's number counts its element's sites in the structure's order.", "The isomer shift is against CaSnO₃ or SnO₂, from the density at the nucleus by a straight line that is fitted to the measured shifts of 27 sites. How well it ranks similar crystals hasn't been tested.", "Spin–orbit coupling is left out, which can move the gradients at and beside Pt and Sn. In our tests it moved some heavy elements' by next to nothing, and Bi's in Bi₂Se₃ by over half.", "Where the asymmetry is near 1, the signs and Vzz's axis say little."], "caution": "The crystal's structure or ground state is in some doubt; see the notes after the results.", "structure": {"cell": {"a": 13.329, "b": 3.675, "c": 6.523, "beta": 116.61}, "sites": [["Rh", "4i", 0.2489, 0, 0.2982], ["Pt", "2a", 0, 0, 0], ["Sn", "4i", 0.1017, 0, 0.4701], ["Sn", "4i", 0.3558, 0, 0.031]], "relaxed_in": "r²SCAN", "starting_structure": "a calculated one from the Alexandria database"}, "values": {"sites": {"Sn1": {"isomer_shift_mm_per_s": 1.98, "quadrupole_splitting_mm_per_s": 1.07, "Vzz_1e21_V_per_m2": -12.1, "asymmetry": 0.62, "Vzz_axis": "at 51° to its shortest bond (to Rh)"}, "Sn2": {"isomer_shift_mm_per_s": 1.88, "quadrupole_splitting_mm_per_s": -1.04, "Vzz_1e21_V_per_m2": 11.2, "asymmetry": 0.89, "Vzz_axis": "at 48° to its shortest bond (to Rh)"}}, "mean_isomer_shift_mm_per_s": 1.93}, "ground_state": {"method": "r²SCAN", "program": "dft", "energy_above_hull_meV_per_atom": 62, "magnetic_order": "none"}, "notes_on_the_results": {"notes": ["By Löwdin's projections, Sn1's valence shell holds 1.46 s and 2.51 p electrons, of which the p orbital along the axis of Vzz holds 0.92 electrons, and the two across it 0.80 each on average; Sn2's valence shell holds 1.45 s and 2.49 p electrons, of which the p orbital along the axis of Vzz holds 0.75 electrons, and the two across it 0.87 each on average. These counts move charge from anions to cations, so they compare only between sites with like neighbours, and to about 0.03 electron. In our tests an imbalance of under 0.2 electron followed the gradient poorly. In a few test crystals an s electron was worth about +3.6 mm/s of shift, and a p electron −0.4.", "The remaining notes are on the crystal's structure and ground state.", "Another structure of this formula, one from Alexandria in space group R-3m, lies 29 meV per atom below the crystal."]}, "run_times": {"this_property": ["r²SCAN single point with electric field gradients, 2 runs (7 atoms): 26 s (1,536 k-points) and 50 s (3,000 k-points) on 16 vCPUs (Intel Xeon).", "r²SCAN single point (7 atoms, 648 k-points): 15 s on 16 vCPUs (Intel Xeon).", "Together these used 24 vCPU-minutes."]}}